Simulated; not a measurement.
{"formula": "NaInW2O8", "space_group": "P2/c", "property": "Bader charges", "method": {"name": "r²SCAN, with Bader's analysis of the density", "program": "our DFT code", "known_error": "In our tests on over 100 crystals, our DFT code's and VASP's mean charges of an element differed by 0.01 e in the median, and by about 0.3 e at most, in perchlorates, where our DFT code's match a calculation with all the electrons."}, "notes": ["Sites are numbered by element in the order of the structure's list, and are given only where an element's atoms differ by 0.05 e or more.", "A Bader charge is not an oxidation state: in a salt it's usually smaller, and in an alloy it also counts how the atoms share the space.", "Our own script averages the atoms' charges, and gives any maximum of the density on a bond between two like atoms of a non-metal or metalloid to those atoms.", "The values leave out spin–orbit coupling.", "The remaining notes are on the crystal's structure and ground state.", "In a wide-gap oxide of Ti, V, Nb, Ta, Mo or W, the gap in r²SCAN is typically 0 to 15% below the measured edge of absorption, by our tests."], "structure": {"cell": {"a": 10.077, "b": 5.835, "c": 5.037, "beta": 90.96}, "sites": [["Na", "2e", 0, 0.1829, 0.25], ["In", "2f", 0.5, 0.1859, 0.25], ["W", "4g", 0.2545, 0.3213, 0.7529], ["O", "4g", 0.1405, 0.1298, 0.621], ["O", "4g", 0.1652, 0.4063, 0.059], ["O", "4g", 0.3663, 0.3949, 0.4506], ["O", "4g", 0.3823, 0.1237, 0.8959]], "relaxed_in": "r²SCAN", "starting_structure": "a measured one from the Crystallography Open Database"}, "values": {"mean_charges_e": {"Na": 0.9, "In": 2.05, "W": 3.1, "O": -1.14}, "charges_of_unlike_sites_e": {"O1": -1.0, "O2": -1.15, "O3": -1.25, "O4": -1.19}, "mean_basin_volumes_Å3": {"Na": 8.2, "In": 11.5, "W": 9.0, "O": 13.8}}, "ground_state": {"method": "r²SCAN", "program": "our DFT code", "energy_above_hull_meV_per_atom": 0, "magnetic_order": "none"}, "run_times": {"this_property": ["Our DFT code, r²SCAN single point with Bader charges (24 atoms, 140 k-points): 14 s on 16 vCPUs (AMD EPYC)."]}}